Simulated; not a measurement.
{"formula": "Cu5Au6Zn", "space_group": "Immm", "property": "Mössbauer parameters", "of": {"nucleus": "197Au"}, "method": {"name": "r²SCAN", "program": "dft", "known_error": "Those of linear gold(I) were 11 to 38% too small, and those of square-planar gold(III) up to 1.9 mm/s off, most of all where the measured one is near zero."}, "notes": ["Spin–orbit coupling is left out, which can move the gradients at and beside Au. In our tests it moved some heavy elements' by next to nothing, and Bi's in Bi₂Se₃ by over half."], "caution": "Some of these results are doubtful; see the notes after them.", "structure": {"cell": {"a": 4.107, "b": 6.963, "c": 12.329}, "sites": [["Cu", "2a", 0, 0, 0], ["Cu", "4i", 0, 0, 0.3328], ["Cu", "4j", 0.5, 0, 0.1676], ["Au", "4h", 0, 0.2526, 0.5], ["Au", "8l", 0, 0.2488, 0.1671], ["Zn", "2d", 0.5, 0, 0.5]], "relaxed_in": "r²SCAN", "starting_structure": "a calculated one from the Alexandria database"}, "values": {"sites": {"Au1": {"isomer_shift_mm_per_s": null, "quadrupole_splitting_mm_per_s": 0.81, "Vzz_1e21_V_per_m2": 6.98, "asymmetry": 0.76, "Vzz_axis": "along b"}, "Au2": {"isomer_shift_mm_per_s": null, "quadrupole_splitting_mm_per_s": 0.67, "Vzz_1e21_V_per_m2": 6.24, "asymmetry": 0.34, "Vzz_axis": "at 37° to its shortest bond (to Cu)"}}}, "ground_state": {"method": "r²SCAN", "program": "dft", "energy_above_hull_meV_per_atom": 0, "magnetic_order": "none"}, "notes_on_the_results": {"notes": ["The parameters are for atoms at rest. Velocities are for the γ ray of 77.3 keV. The splitting has the sign of eQVzz, for the ground level's tabulated quadrupole moment Q of +547 mb (Stone, IAEA, INDC(NDS)-0833, 2021). A site's number counts its element's sites in the structure's order.", "At Au1 the isomer shift comes out as +1.61 mm/s.", "At Au1, a coarser mesh of k-points changes the quadrupole splitting by 0.07 mm/s.", "At Au2 the isomer shift comes out as +1.52 mm/s.", "At Au2, a coarser mesh of k-points changes the quadrupole splitting by 0.05 mm/s.", "By Löwdin's projections in the DFT code, Au1's d orbitals hold 9.77 electrons, and dxy + dx²−y² − (dxz + dyz)/2 − dz² is −0.01, with z along the axis of Vzz; Au2's d orbitals hold 9.76 electrons, and dxy + dx²−y² − (dxz + dyz)/2 − dz² is −0.01, with z along the axis of Vzz. These counts move charge from anions to cations, so they compare only between sites with like neighbours, and to about 0.03 electron. A positive imbalance makes Vzz more positive, but uneven p orbitals, which aren't counted, often outweigh it.", "The isomer shift is against a source in Pt, from the density at the nucleus by a straight line that is fitted to the measured shifts of 12 sites. It misses those by nearly a fifth of their range, so the shift isn't given as a value."]}, "run_times": {"this_property": ["r²SCAN single point with electric field gradients (12 atoms, 1,080 k-points): 68 s on 4 vCPUs (Intel Xeon).", "r²SCAN single point with electric field gradients on a coarser k-mesh as a check (12 atoms, 480 k-points): 59 s on 4 vCPUs (Intel Xeon).", "r²SCAN single point (12 atoms, 480 k-points): 71 s on 4 vCPUs (Intel Xeon).", "Together these used 13 vCPU-minutes."]}}